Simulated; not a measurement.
{"formula": "Ag6AsCl12", "space_group": "R-3", "property": "orbital make-up of the electronic states", "method": {"name": "r²SCAN+rVV10, with Löwdin's projections of the states", "program": "our DFT code", "known_error": "In our tests on 61 crystals, our DFT code and VASP agreed within 0.05 eV on a centre and 1 point on a share nine times in ten, but another choice of orbitals often changes a share by 10 to 60% of itself, and typically moves a centre by 0.1 eV, or by 0.3 for an early metal's d and 0.7 for a metal's p."}, "notes": ["Our DFT code projects the states on free atoms' orbitals, made orthogonal by Löwdin's method, and our own script averages over energy, so counts and shares are approximate.", "A shell's centre is the mean energy of the middle 80% of its filled states, over all its element's atoms, and its marks are the means around their 10% and 90% points. Its count includes its share of the bonds, so a formally empty shell has one too.", "Energies are from the Fermi level, and states are counted down to −12 eV, or −17 for As 4s, As 4p and Cl 3p. A shell may have gaps between its marks, so its centre is a mean and needn't be a level. Weight in a distant band can pull a mark far out, and the centre too.", "Densities of states are of both spins, and are converged to about 5%, except beside narrow peaks and in dips. Those at the Fermi level are averaged over about 0.1 eV, so beside a steep edge they take in its tail.", "The rest of the states lies in shells that aren't named, such as most elements' outer s, or in no orbital, as between the atoms. Most metals' empty p shells aren't projected on, so their neighbours' counts and shares take in part of that weight."], "caution": "The crystal's structure or ground state is in some doubt; see the notes after the results.", "structure": {"cell": {"a": 11.216, "c": 12.042}, "sites": [["Ag", "18f", 0.0218, 0.2616, 0.6508], ["As", "3a", 0, 0, 0], ["Cl", "18f", 0.0085, 0.1893, 0.3761], ["Cl", "18f", 0.0041, 0.1805, 0.8788]], "relaxed_in": "r²SCAN+rVV10", "starting_structure": "a calculated one from the Alexandria database"}, "values": {"filled_shells": {"Ag 4d": {"electrons_per_atom": 9.7, "centre_eV": -2.82, "lower_mark_eV": -4.5, "upper_mark_eV": -1.2}, "As 4s": {"electrons_per_atom": 1.9, "centre_eV": -9.65, "lower_mark_eV": -16.0, "upper_mark_eV": -0.7}, "As 4p": {"electrons_per_atom": 2.2, "centre_eV": null, "lower_mark_eV": null, "upper_mark_eV": -2.6}, "Cl 3p": {"electrons_per_atom": 5.5, "centre_eV": -2.88, "lower_mark_eV": -5.0, "upper_mark_eV": -0.9}}, "states_at_the_fermi_level_per_eV_per_atom": 0.32, "mean_states_per_eV_per_atom_in_ranges_from_the_fermi_level": {"−1.5 to 0 eV": 0.82, "−0.3 to 0 eV": 0.33, "0 to 0.3 eV": 0.52, "0 to 1.5 eV": 0.1}, "shares_at_the_fermi_level_percent": {"Cl 3p": 58, "Ag 4d": 39, "As 4s": 1, "the rest": 2}, "states_at_the_fermi_level_per_eV_per_atom_of_its_element": {"Ag 4d": 0.39, "As 4s": 0.048, "As 4p": 0.009, "Cl 3p": 0.29}}, "ground_state": {"method": "r²SCAN+rVV10", "program": "our DFT code", "energy_above_hull_meV_per_atom": 45, "magnetic_order": "none"}, "notes_on_the_results": {"notes": ["Part of As 4p lies far down, among the s bands, which pull its lower mark down to −15.1 eV, and can pull its centre too, which comes out at −6.10 eV, so neither is given as a value.", "Within 1.5 eV of the Fermi level the density of states, per eV and atom and averaged over about 0.1 eV, is highest (1.94) at −1.35 eV. Within 1.5 eV of the Fermi level it is lowest (0.000) at the upper end of that range.", "The remaining notes are on the crystal's structure and ground state.", "The crystal's relaxation moved far from the starting structure.", "The crystal's strongest bonds, judged by their lengths, formed layers before its relaxation, and now form a three-dimensional network.", "By the formula's charges, there are holes on its Ag or its anions, which r²SCAN+rVV10 may spread too far. So the real crystal may have moments or a gap, as most other salts with such holes do in our calculations."]}, "run_times": {"this_property": ["Our DFT code, r²SCAN+rVV10 single point with density of states (19 atoms, 5×5×5 k-mesh, 9×9×9 k-mesh for the density of states): 70 s on 16 vCPUs (Intel Xeon)."]}}